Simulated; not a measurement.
{"formula": "MnV4S8", "space_group": "F-43m", "property": "refractive index and optical absorption", "method": {"name": "r²SCAN by independent particles, moved to HSE06's gap, without excitons, local fields, phonons or spin–orbit coupling", "program": "dft", "known_error": "We have no test on magnets, and in our tests on 54 other crystals with direct gaps over 1.2 eV, it missed the refractive index measured below the gap by 3% on average."}, "notes": ["HSE06 can open a false gap in a magnetic chalcogenide, pnictide or intermetallic compound of V, Cr, Fe, Co or Ni that is really a metal, or make a real gap far too wide: in one of our tests three times the measured one.", "The onsets share the error of HSE06's gap. In our tests on 44 magnetic insulators of 3d metals, HSE06 missed the measured gap, mostly an edge of absorption, by 0.7 eV on average, and was usually too wide.", "The remaining notes are on the crystal's structure and ground state.", "r²SCAN can choose the wrong magnetic order, or give one to a crystal that really has none."], "caution": "Some of these results are doubtful; see the notes after them.", "values": {"refractive_index_at_long_wavelengths": 3.45, "electronic_permittivity": 11.9, "refractive_index_at_589_nm": 4.01, "abbe_number": null, "onset_of_direct_absorption_at_1_per_μm_eV": 1.31, "onset_above_band_gap_eV": 0.1, "onset_of_direct_absorption_at_10_per_μm_eV": 1.48, "direct_absorption_at_589_nm_per_μm": 36, "efficiency_of_an_ideal_solar_cell_0.5_μm_thick_by_direct_absorption_percent": 30.0}, "structure": {"cell": {"a": 9.83}, "sites": [["Mn", "4a", 0, 0, 0], ["V", "16e", 0.3891, 0.3891, 0.3891], ["S", "16e", 0.137, 0.137, 0.137], ["S", "16e", 0.6252, 0.6252, 0.6252]], "relaxed_in": "r²SCAN", "starting_structure": "a calculated one from the Alexandria database"}, "ground_state": {"method": "r²SCAN", "program": "dft", "energy_above_hull_meV_per_atom": 0, "magnetic_order": "ferromagnetic"}, "notes_on_the_results": {"notes": ["Every transition is moved up by 0.84 eV, which makes the least direct gap 1.30 eV, as in HSE06. The band gap in HSE06 is 1.22 eV, and without a phonon or the flip of a spin nothing is absorbed between the two.", "The transition across r²SCAN's least direct gap, at Γ, is weak: its Kane energy 2|p|²/m is 0.02 eV, as a mean over polarisations. Several states lie at each end, and the Kane energy is summed over those at one end. The first transition at that point whose mean Kane energy is 1 eV or more lies 1.06 eV higher.", "Up to 8 eV, the mean ε₂, smoothed by 0.1 eV, has 5 peaks, of which the lowest in energy and the most prominent are 12 at 1.6 eV, 12 at 2.2 eV, 9.9 at 3.6 eV and 11 at 4.6 eV.", "Light of 589 nm lies above the direct gap, so the index there is the real part of a complex one, which we haven't tested and which can change fast with the wavelength. The index doesn't rise from 656 nm to 486, where it is 3.74 and 2.80, so it has no Abbe number.", "Sunlight (AM1.5G) offers 39.2 mA/cm² above the band gap of 1.22 eV, of which a film 500 nm thick on a mirror, with no reflection at its front, absorbs 35.4 by direct transitions. With only the radiative loss of a perfect absorber with that gap, a film's efficiency would be 30.0%. That is as uncertain as the absorption near the edge.", "The shift exceeds the gap that it corrects, so the strength of the absorption near the edge is uncertain. Where that absorption is strong, the index is uncertain too, even at long wavelengths. In a magnet one shift for all transitions is crude, and those within an ion's own shell, which colour many such crystals, are missing.", "The remaining notes are on the crystal's structure and ground state.", "Without a U, the gap in r²SCAN of a compound with moments on an open d shell can be several times too narrow."]}, "run_times": {"this_property": ["HSE06 single point with band energies (13 atoms, 3×3×3 k-mesh, bands at 3 k-points, spin-polarised): 25 s on 16 vCPUs (Intel Xeon).", "r²SCAN single point with independent-particle optics (13 atoms, 6×6×6 k-mesh, 136 bands, k·p interpolation between the k-points, spin-polarised): 1.7 min on 4 vCPUs (Intel Xeon).", "r²SCAN single point with independent-particle optics (13 atoms, 6×6×6 k-mesh, 1 k-point for the optics, 41 empty bands, spin-polarised): 69 s on 4 vCPUs (Intel Xeon).", "Together these used 18 vCPU-minutes."]}}